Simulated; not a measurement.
{"formula": "ZnNi2IrO6", "space_group": "R3", "property": "band gap and magnetic moments under pressure", "method": {"name": "r²SCAN+U (U = 2.4 eV on Ni), from cells of slightly less and more volume with the shape and atoms relaxed, at 0 K", "program": "dft", "known_error": "In our tests of r²SCAN on nine mostly stiff crystals without moments, the gap's dE/d ln V was on average 1.0 eV from the measured one and its dE/dP 7 meV per GPa, though a soft crystal's error per GPa can be many times that, and those tests say nothing of a magnet's slopes."}, "notes": ["The slopes leave out spin–orbit coupling, which can change them.", "The remaining notes are on the crystal's structure and ground state.", "The magnetic orders were compared without spin–orbit coupling, which is strong on Ir, and can change which is lowest.", "r²SCAN+U can choose the wrong magnetic order, or give one to a crystal that really has none."], "caution": "The crystal's structure or ground state is in some doubt; see the notes after the results.", "structure": {"cell": {"a": 5.088, "c": 13.686}, "sites": [["Zn", "3a", 0, 0, 0], ["Ni", "3a", 0, 0, 0.211], ["Ni", "3a", 0, 0, 0.7186], ["Ir", "3a", 0, 0, 0.5181], ["O", "9b", 0.0068, 0.3568, 0.7834], ["O", "9b", 0.0413, 0.6736, 0.2787]], "relaxed_in": "r²SCAN+U (U = 2.4 eV on Ni)", "starting_structure": "a calculated one from the Alexandria database"}, "values": {"gap_slope_with_pressure_meV_per_GPa": -12.5, "gap_slope_with_log_volume_eV": 2.12, "least_direct_gap_slope_with_log_volume_eV": 2.55, "log_moment_slope_with_log_volume": 0.67, "hydrostatic_bulk_modulus_GPa": 169}, "ground_state": {"method": "r²SCAN+U", "program": "dft", "energy_above_hull_meV_per_atom": 50, "band_gap_eV": 0.3, "band_gap_with_spin_orbit_eV": 0.21, "magnetic_order": "ferrimagnetic"}, "notes_on_the_results": {"notes": ["With 1% less and more volume (steps of 0.01 in ln V), and the shape and atoms relaxed, in the same magnetic order, the pressure changes by +1.74 and −1.64 GPa, which is a bulk modulus of 169 GPa. Each 1% of volume changes a by 0.29% and c by 0.42%.", "The r²SCAN+U gap changes by −21 meV when squeezed and by +22 meV when stretched, so dE/d ln V is 2.12 eV and dE/dP is −12.5 meV per GPa.", "The least direct gap changes by −25 meV when squeezed and by +26 meV when stretched, so its dE/d ln V is 2.55 eV and its dE/dP is −15.0 meV per GPa.", "The integral of the spin density's size, which is 0.56 μB per atom, changes by −0.68% when squeezed and by +0.66% when stretched, so d ln m/d ln V is 0.67. The net moment doesn't change.", "The remaining notes are on the crystal's structure and ground state.", "The crystal has moments on Ir, which has no U, and in our tests on such compounds so narrow a gap in r²SCAN+U was typically a seventh of HSE06's."]}, "run_times": {"this_property": ["r²SCAN+U relaxation in a fixed cell, 5 runs (10 atoms, 432 k-points, spin-polarised): from 13 s (1 step) to 30 s (5 steps) on 16 vCPUs (AMD EPYC), summing to 2.0 min.", "r²SCAN+U single point with band energies, 3 runs (10 atoms, 432 k-points, bands at 250 k-points, spin-polarised): 19 to 26 s each on 16 vCPUs (AMD EPYC), summing to 66 s.", "Together these used 50 vCPU-minutes."]}}